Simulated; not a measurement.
{"formula": "AgInGeS4", "space_group": "I-4", "property": "infrared spectrum", "method": {"name": "r²SCAN, from the harmonic vibrations at Γ and the Born charges", "program": "dft", "known_error": "In our tests of r²SCAN on 200 measured infrared and Raman lines of 41 crystals, half of the frequencies were within 1.6% and nine in ten within 7%, soft ones worst, but no intensity was compared with a measurement."}, "notes": ["By symmetry, the optical modes are 3A, seen in Raman spectra alone; and 5B + 5E, seen in both Raman and infrared spectra.", "Only a few kinds of bond are examined in naming a mode's motion, so it may also stretch others.", "The lines are at their harmonic, transverse frequencies. Stability away from Γ wasn't calculated. Intensities are areas, averaged over directions and for a mole of the formula as it's written. A relative one has the largest as 100, and is null where symmetry forbids the line. Brackets give the direction of the field that is absorbed. Only the main shares of the kinetic energy are given.", "The remaining notes are on the crystal's structure and ground state.", "r²SCAN puts Cu's and Ag's filled d levels too high, so such a compound's gap is typically 0.6 to 1.1 eV too narrow, and can close."], "caution": "Some of these results are doubtful; see the notes after them.", "values": {"infrared_active_lines": 10, "strongest_line_cm-1": 368, "its_intensity_km_per_mol": 570, "total_intensity_km_per_mol": 1913, "highest_polar_longitudinal_frequency_cm-1": 403, "lines": [{"frequency_cm-1": 53, "symmetry": "E (⊥ c)", "relative_intensity": 0, "raman_active": true, "kinetic_energy": "Ag 55%, In 25%, S 19%"}, {"frequency_cm-1": 64, "symmetry": "B (∥ c)", "relative_intensity": 0, "raman_active": true, "kinetic_energy": "Ag 68%"}, {"frequency_cm-1": 126, "symmetry": "B (∥ c)", "relative_intensity": 18, "raman_active": true, "kinetic_energy": "In 47%, S 39%"}, {"frequency_cm-1": 129, "symmetry": "E (⊥ c)", "relative_intensity": 6, "raman_active": true, "kinetic_energy": "Ge 44%, In 27%, S 24%"}, {"frequency_cm-1": 188, "symmetry": "E (⊥ c)", "relative_intensity": 23, "raman_active": true, "kinetic_energy": "S 81%"}, {"frequency_cm-1": 201, "symmetry": "A", "relative_intensity": null, "raman_active": true, "kinetic_energy": "S 100%"}, {"frequency_cm-1": 221, "symmetry": "B (∥ c)", "relative_intensity": 15, "raman_active": true, "kinetic_energy": "S 65%, Ge 27%"}, {"frequency_cm-1": 282, "symmetry": "A", "relative_intensity": null, "raman_active": true, "kinetic_energy": "S 100%"}, {"frequency_cm-1": 297, "symmetry": "B (∥ c)", "relative_intensity": 31, "raman_active": true, "kinetic_energy": "S 91%"}, {"frequency_cm-1": 302, "symmetry": "E (⊥ c)", "relative_intensity": 88, "raman_active": true, "kinetic_energy": "S 74%, In 18%"}, {"frequency_cm-1": 358, "symmetry": "A", "relative_intensity": null, "raman_active": true, "kinetic_energy": "S 100%", "motion": "stretches Ge–S"}, {"frequency_cm-1": 368, "symmetry": "E (⊥ c)", "relative_intensity": 100, "raman_active": true, "kinetic_energy": "S 71%, Ge 29%", "motion": "stretches Ge–S"}, {"frequency_cm-1": 379, "symmetry": "B (∥ c)", "relative_intensity": 52, "raman_active": true, "kinetic_energy": "S 70%, Ge 30%", "motion": "stretches Ge–S"}]}, "structure": {"cell": {"a": 5.607, "c": 10.465}, "sites": [["Ag", "2a", 0, 0, 0], ["In", "2c", 0, 0.5, 0.25], ["Ge", "2b", 0, 0, 0.5], ["S", "8g", 0.2065, 0.2424, 0.6277]], "relaxed_in": "r²SCAN", "starting_structure": "a calculated one, made by putting other elements into a structure from the Materials Project or the Crystallography Open Database and relaxing it with the learned potential PET-OMat"}, "ground_state": {"method": "r²SCAN", "program": "dft", "energy_above_hull_meV_per_atom": 0, "magnetic_order": "none"}, "notes_on_the_results": {"notes": ["The second strongest line, at 302 cm⁻¹, is 88% as strong as the strongest, so a small error could make them change places.", "The Born charges, as means over directions and each element's atoms, are 0.98 for Ag, 2.98 for In, 2.96 for Ge and −1.73 for S. A line's dipole needn't follow from the mean Born charges, since their principal values run from −2.69 to −1.03 for S."]}, "run_times": {"this_property": ["r²SCAN DFPT Γ-point phonons, permittivity and Born charges with their ground state (7 atoms, 5×5×5 k-mesh, further k-points of its own for the field's response): 31 s on 16 vCPUs (Intel Xeon)."]}}